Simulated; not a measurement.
{"material": "amorphous La₀.₉Ga₀.₁O₁.₅ on GaN", "family": "amorphous insulators on GaN and silicon carbide", "design": {"channel": "GaN", "host": "La", "guest": "Ga", "share": 0.1, "nitrogen": 0}, "what": "one cell of amorphous La₀.₉Ga₀.₁O₁.₅", "formula": "Ga4La34O57", "method": "Quenched from the melt with the learned potential PET-MAD, which also gave the vibrations, and relaxed with its cell in r²SCAN (our DFT code). The gap with vibrations is from one snapshot, so its difference from the gap at rest is noisy. A gap is at Γ. It passes over one filled level for every 20 anions, and up to as many empty ones that are spread over fewer than ten atoms. The optical permittivity is from r²SCAN in VASP.", "check_against_measurements": {"summary": "Barriers for holes were compared with 18 photoemission values from three groups, mostly of simple oxides on GaN. A change of insulator within one group's values was 0.63 eV off, against 1.03 eV for predicting no change, but among the metal oxides alone it was hardly better than predicting no change. Barriers for electrons failed the same check (1.6 eV off, no better than no change), and oxynitrides, the interface's own dipole and the other properties are unchecked.", "properties": {"barrier for holes": {"bar": "missed, with an error in a change of 0.63 eV, where 0.5 was allowed and predicting no change gives 1.03", "least_change_taken_as_resolved": "0.65 eV"}}, "failed": {"barrier for electrons": "an error in a change of 1.63 eV, against a bar of 0.50 and 1.60 for predicting no change"}}, "known_limit": "Against 12 measured cases on GaN and SiC, ten of this method's conduction edges were within about 0.8 eV, as often high as low. MgO's was about 3 eV too low, and that of an oxide of Al and Ti 1.5 eV too high. So a change in the barrier for electrons between insulators was no better than predicting none.", "caveats": ["By our own rule, a cell is partly crystallised if its cations' strongest Bragg peak is over half a perfect crystal's. Glassy ones have 0.15 to 0.4 of it, and some lie between.", "The hybrid's gaps of these glasses can miss those of real films by about 2 eV either way. Silica's is 9.9 eV against a measured 8.9 (Afanas'ev and Stesmans, 2000), and MgO's barriers on GaN are 2.3 eV for holes and 0.1 for electrons, against a measured 1.2 and 2.8 (Supardan and colleagues, 2019)."], "quench_ps": 13.8, "partly_crystallised": false, "density_g_cm3": 5.697, "optical_permittivity_zz": 4.011, "gap_ev": {"r2scan": 3.598, "hse06": 4.577, "dielectric_dependent_pbe0": 5.308, "dielectric_dependent_pbe0_with_vibrations": 5.079}, "cations": {"Ga": {"anions_around": 4.0, "median_bond_angstrom": 1.849}, "La": {"anions_around": 6.118, "median_bond_angstrom": 2.46}}, "largest_force_left_ev_angstrom": 0.013, "structure_from_learned_potential": {"lattice_angstrom": [[11.956, 0.0, 0.0], [0.0, 11.956, 0.0], [0.0, 0.0, 11.956]], "sites_fractional": [["La", 0.5115, 0.8023, 0.0887], ["O", 0.6295, 0.7525, 0.2453], ["La", 0.5167, 0.2646, 0.4115], ["La", 0.5518, 0.5567, 0.2997], ["O", 0.6456, 0.6917, 0.9648], ["La", 0.7951, 0.6889, 0.1695], ["La", 0.0253, 0.5662, 0.9156], ["O", 0.3135, 0.221, 0.4448], ["O", 0.9108, 0.5405, 0.086], ["La", 0.4818, 0.0742, 0.8985], ["O", 0.824, 0.8508, 0.0213], ["O", 0.5599, 0.4955, 0.7616], ["O", 0.577, 0.4642, 0.4729], ["La", 0.9003, 0.9469, 0.4122], ["O", 0.4325, 0.9472, 0.2185], ["La", 0.3154, 0.3008, 0.1506], ["O", 0.3927, 0.6715, 0.0039], ["Ga", 0.735, 0.1796, 0.2634], ["O", 0.8691, 0.676, 0.851], ["O", 0.0621, 0.3713, 0.8797], ["O", 0.984, 0.5388, 0.7095], ["La", 0.1812, 0.6224, 0.6367], ["O", 0.2053, 0.4105, 0.6327], ["La", 0.9898, 0.4647, 0.2707], ["La", 0.333, 0.1733, 0.6437], ["La", 0.0108, 0.3564, 0.6568], ["O", 0.1433, 0.9565, 0.9278], ["La", 0.0173, 0.8722, 0.0644], ["O", 0.7248, 0.9587, 0.4993], ["O", 0.93, 0.8038, 0.255], ["O", 0.791, 0.5424, 0.3034], ["La", 0.2647, 0.7672, 0.876], ["O", 0.6017, 0.9854, 0.0503], ["O", 0.3606, 0.7087, 0.7025], ["La", 0.5209, 0.5256, 0.9542], ["O", 0.0679, 0.0371, 0.389], ["O", 0.3309, 0.5798, 0.4879], ["O", 0.0307, 0.7052, 0.5099], ["La", 0.6071, 0.2952, 0.7515], ["La", 0.0278, 0.1624, 0.2326], ["O", 0.4985, 0.7499, 0.4728], ["O", 0.1546, 0.3366, 0.2621], ["Ga", 0.5273, 0.0613, 0.1636], ["O", 0.4211, 0.0224, 0.7323], ["O", 0.8505, 0.0923, 0.3038], ["Ga", 0.3637, 0.7059, 0.4028], ["O", 0.9317, 0.931, 0.6134], ["O", 0.6927, 0.4024, 0.9216], ["La", 0.9077, 0.7334, 0.6537], ["O", 0.9201, 0.3102, 0.1886], ["O", 0.9612, 0.0624, 0.0698], ["O", 0.6006, 0.5053, 0.1276], ["La", 0.0863, 0.9811, 0.7199], ["O", 0.1053, 0.7818, 0.7385], ["O", 0.1796, 0.1741, 0.0809], ["O", 0.6607, 0.1188, 0.831], ["O", 0.1511, 0.5818, 0.2875], ["La", 0.5188, 0.5965, 0.6053], ["O", 0.5224, 0.2371, 0.5942], ["La", 0.7704, 0.5157, 0.7807], ["O", 0.3319, 0.4365, 0.0177], ["O", 0.5965, 0.1051, 0.293], ["O", 0.4051, 0.4026, 0.2983], ["O", 0.9823, 0.4017, 0.4667], ["La", 0.7788, 0.0536, 0.9887], ["La", 0.7775, 0.4454, 0.4771], ["O", 0.4247, 0.149, 0.0907], ["La", 0.7668, 0.0189, 0.6851], ["La", 0.2718, 0.9995, 0.0828], ["O", 0.7413, 0.8613, 0.7774], ["La", 0.3889, 0.8818, 0.6124], ["O", 0.2667, 0.8185, 0.4401], ["La", 0.5825, 0.9099, 0.3794], ["La", 0.102, 0.7584, 0.3422], ["O", 0.1357, 0.7036, 0.024], ["O", 0.7024, 0.3095, 0.3387], ["La", 0.2417, 0.4076, 0.4235], ["O", 0.9174, 0.0779, 0.8167], ["O", 0.3897, 0.9044, 0.9626], ["O", 0.7181, 0.1949, 0.1098], ["O", 0.3911, 0.6765, 0.2533], ["O", 0.7364, 0.605, 0.612], ["O", 0.2328, 0.0053, 0.5891], ["La", 0.0543, 0.1731, 0.9257], ["O", 0.2067, 0.5703, 0.8316], ["O", 0.7995, 0.3579, 0.666], ["O", 0.4199, 0.2589, 0.8188], ["La", 0.2616, 0.0201, 0.3933], ["La", 0.7601, 0.3892, 0.1042], ["Ga", 0.7595, 0.7746, 0.9018], ["O", 0.1585, 0.187, 0.7558], ["La", 0.2641, 0.5938, 0.1257], ["O", 0.4432, 0.0021, 0.4714], ["O", 0.1586, 0.9092, 0.2044], ["La", 0.2561, 0.3828, 0.8327]]}, "structure_after_r2scan": {"lattice_angstrom": [[11.936, 0.012, 0.032], [0.012, 12.097, -0.113], [0.032, -0.113, 11.939]], "sites_fractional": [["La", 0.5122, 0.8024, 0.0904], ["O", 0.6276, 0.752, 0.2476], ["La", 0.518, 0.2672, 0.4108], ["La", 0.5488, 0.5551, 0.2981], ["O", 0.65, 0.6889, 0.9721], ["La", 0.796, 0.6895, 0.1743], ["La", 0.0241, 0.57, 0.9156], ["O", 0.3168, 0.2196, 0.4436], ["O", 0.9088, 0.5431, 0.0837], ["La", 0.487, 0.0705, 0.8965], ["O", 0.828, 0.8463, 0.0322], ["O", 0.5604, 0.4967, 0.759], ["O", 0.5757, 0.465, 0.4706], ["La", 0.9041, 0.9573, 0.412], ["O", 0.4297, 0.9487, 0.2208], ["La", 0.3187, 0.2998, 0.1458], ["O", 0.3955, 0.6707, 0.0037], ["Ga", 0.7328, 0.1778, 0.2576], ["O", 0.8684, 0.6848, 0.8449], ["O", 0.0595, 0.3788, 0.8815], ["O", 0.9833, 0.5388, 0.7093], ["La", 0.1887, 0.6164, 0.6387], ["O", 0.2046, 0.4085, 0.6303], ["La", 0.9895, 0.4596, 0.2641], ["La", 0.3387, 0.1667, 0.6439], ["La", 0.0084, 0.3583, 0.65], ["O", 0.1465, 0.9426, 0.9291], ["La", 0.0185, 0.8743, 0.0725], ["O", 0.7265, 0.9627, 0.4981], ["O", 0.9316, 0.8046, 0.2655], ["O", 0.7906, 0.5395, 0.301], ["La", 0.2662, 0.7671, 0.8785], ["O", 0.6036, 0.982, 0.0536], ["O", 0.3658, 0.7046, 0.703], ["La", 0.522, 0.5259, 0.9526], ["O", 0.0617, 0.0646, 0.3997], ["O", 0.3291, 0.5803, 0.483], ["O", 0.0409, 0.6886, 0.5081], ["La", 0.6089, 0.2964, 0.7518], ["La", 0.0287, 0.1625, 0.2301], ["O", 0.4948, 0.7529, 0.4756], ["O", 0.1556, 0.3321, 0.2615], ["Ga", 0.5247, 0.0583, 0.1641], ["O", 0.4165, 0.0152, 0.7342], ["O", 0.8484, 0.0909, 0.2954], ["Ga", 0.3629, 0.7064, 0.4031], ["O", 0.9314, 0.9217, 0.6157], ["O", 0.6965, 0.4062, 0.9182], ["La", 0.9171, 0.7273, 0.6467], ["O", 0.9278, 0.3093, 0.1684], ["O", 0.9611, 0.0611, 0.0645], ["O", 0.5944, 0.4969, 0.1274], ["La", 0.0852, 0.9793, 0.7287], ["O", 0.1149, 0.7812, 0.7326], ["O", 0.1814, 0.1762, 0.0739], ["O", 0.6626, 0.1249, 0.8299], ["O", 0.1465, 0.5769, 0.2779], ["La", 0.5214, 0.6, 0.6057], ["O", 0.524, 0.2369, 0.5928], ["La", 0.7708, 0.5208, 0.778], ["O", 0.3331, 0.4343, 0.0146], ["O", 0.5952, 0.1055, 0.2923], ["O", 0.4048, 0.3984, 0.2975], ["O", 0.9803, 0.4021, 0.463], ["La", 0.78, 0.046, 0.9861], ["La", 0.7763, 0.4459, 0.4735], ["O", 0.4248, 0.1451, 0.0895], ["La", 0.7676, 0.0153, 0.6888], ["La", 0.2699, 0.0016, 0.0799], ["O", 0.729, 0.8852, 0.8115], ["La", 0.3738, 0.8775, 0.6113], ["O", 0.2631, 0.8184, 0.4363], ["La", 0.5779, 0.913, 0.3836], ["La", 0.1029, 0.7493, 0.3423], ["O", 0.136, 0.7067, 0.0294], ["O", 0.706, 0.3082, 0.3348], ["La", 0.2424, 0.4022, 0.4215], ["O", 0.9205, 0.0803, 0.8132], ["O", 0.391, 0.903, 0.9651], ["O", 0.7169, 0.1946, 0.1047], ["O", 0.3884, 0.6751, 0.2535], ["O", 0.7364, 0.6088, 0.611], ["O", 0.2244, 0.0069, 0.5907], ["La", 0.0462, 0.1874, 0.9286], ["O", 0.2081, 0.5682, 0.8353], ["O", 0.8017, 0.3634, 0.6615], ["O", 0.4238, 0.2547, 0.818], ["La", 0.2542, 0.0226, 0.3945], ["La", 0.7583, 0.3873, 0.1007], ["Ga", 0.7601, 0.7763, 0.9098], ["O", 0.1647, 0.1886, 0.7704], ["La", 0.2654, 0.5915, 0.1207], ["O", 0.4369, 0.9998, 0.4778], ["O", 0.1526, 0.9303, 0.2154], ["La", 0.254, 0.3783, 0.8309]]}, "run_times": ["r²SCAN and HSE06 on the channel's crystal in our DFT code (4 atoms): 11 s on 16 vCPUs (Intel Xeon).", "melt, quench and vibrations of the glass with PET-MAD, 6 runs (95 atoms): 1,772 to 2,278 s each on 4 vCPUs (AMD EPYC, Intel Xeon).", "r²SCAN relaxation of the glass in our DFT code, 6 runs (95 atoms): 140 to 1,035 s each on 16 vCPUs (AMD EPYC).", "levels of the glass in our DFT code, once with HSE06 and twice with dielectric-dependent PBE0, 6 runs (95 atoms): 300 to 562 s each on 16 vCPUs (AMD EPYC, Intel Xeon).", "melt and quench of the insulator on the channel with PET-MAD, 10 runs (277 atoms): 1,305 to 1,828 s each on 16 vCPUs (AMD EPYC).", "r²SCAN relaxation of the stack in our DFT code, 10 runs (367 atoms): 391 to 1,354 s each on 16 vCPUs (AMD EPYC, Intel Xeon)."]}